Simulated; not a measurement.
{"formula": "Ti3IrSe6", "space_group": "R-3", "property": "optical response and colour of a metal", "method": {"name": "r²SCAN", "program": "dft", "known_error": "In our tests on 21 metals, its reflectance near 633 nm missed the measured one by 4 percentage points in the median, but by 19 to 28 in copper, TiN and AuAl₂, and in an earlier test by 38 in VN."}, "notes": ["The spectrum is that of independent particles, without local fields or spin–orbit coupling. The free electrons' damping isn't calculated, but taken as 0.1 eV. The transitions between bands are smeared by 0.1 eV, and their lifetimes, which would smooth peaks and dips, are left out.", "A reflectance is a flat surface's at normal incidence, and the colour is that of its mirror reflection in daylight. They and ε are means over polarisations. The film is free-standing and has that mean ε, and the sunlight is AM1.5G. The sphere is far smaller than the wavelength, and a value for a range is a mean over photon energy.", "The lowest plasmon is taken as the first energy at which ε₁ rises through zero with an ε₂ under 2, or under 5 if that zero is sharp. The strongest peak of energy loss can lie far higher. Over 8 eV ε₁ often grazes zero, so the plasmon can be many eV wide, and another zero could have counted. Its energy hasn't been tested against measurement."], "structure": {"cell": {"a": 6.175, "c": 17.912}, "sites": [["Ti", "3a", 0, 0, 0], ["Ti", "6c", 0, 0, 0.3323], ["Ir", "3b", 0, 0, 0.5], ["Se", "18f", 0.0016, 0.3365, 0.5807]], "relaxed_in": "r²SCAN", "starting_structure": "a calculated one from the Open Quantum Materials Database"}, "values": {"unscreened_plasma_energy_of_free_electrons_eV": 2.42, "least_unscreened_plasma_energy_over_polarisations_eV": 2.1, "polarisation_of_plasmon_and_onset": "across c", "lowest_plasmon_eV": 20.55, "interband_onset_eV": null, "reflectance_percent": {"450 nm": 37, "550 nm": 36, "633 nm": 38, "650 nm": 40}, "permittivity_at_633_nm": {"ε1": 2.7, "ε2": 10}, "interband_ε2": {"0.5 eV": 59, "0.75 eV": 36, "1 eV": 21, "1.25 eV": 12, "1.5 eV": 13, "2 eV": 9.8, "3 eV": 9.4, "5 eV": 8.4}, "colour_CIELAB": {"L*": 67, "a*": 2, "b*": 0, "C*": 2}, "sunlight_absorbed_by_an_opaque_piece_percent": 55, "daylight_through_a_10_nm_film_percent": 41, "width_of_hyperbolic_range_eV": 0.0, "absorption_of_a_small_sphere_in_water_um2_per_um3": {"400 to 700 nm": 16, "700 to 1350 nm": 8.5}, "mean_interband_ε2_from_800_to_2500_nm": 25}, "ground_state": {"method": "r²SCAN", "program": "dft", "energy_above_hull_meV_per_atom": 96, "magnetic_order": "none"}, "notes_on_the_results": {"notes": ["The free electrons' plasma energy is 2.42 eV (2.6 across c and 2.1 along c). The plasmon is given for light polarised across c, where the crystal conducts best. That polarisation's ε₁ first rises through zero at 1.20 eV, but with an ε₂ of 12 that is too damped to count as a plasmon. The lowest zero that is sharp, or has little loss, is the plasmon at 20.55 eV. By axis, the lowest plasmons are: none under 8 eV (a zero at 1.20 eV is too damped) across c and 7.58 eV (a zero at 0.21 eV is too damped) along c.", "For light polarised across c, the ε₂ of the transitions between bands is already over 1 at 0.3 eV, the lowest energy that is looked at, so no onset is given. A clear window, in which it stays under 1 just above the plasmon, is looked for only where the plasmon lies under 5 eV.", "The absorption of a small sphere of it in water has no strong, clear peak between 0.5 and 5 eV, but rises to 53 μm² per μm³ by 5 eV. The sphere's plasmon needs ε₁ near −3.5 and a small ε₂.", "From 4.77 eV to 5.54 eV, ε₁ is negative for one polarisation and positive for another, and that is the widest of several such stretches. But to count as hyperbolic it has to be larger in size than ε₂ in both, and no such range is 0.05 eV wide. Within that stretch it comes nearest at 5.04 eV, where ε is 0.94 + 7.9i across c and −1.7 + 9.0i along c."]}, "run_times": {"this_property": ["r²SCAN single point with independent-particle optics (10 atoms, 7×7×7 k-mesh, 152 bands, k·p interpolation between the k-points): 79 s on 4 vCPUs (AMD EPYC)."]}}